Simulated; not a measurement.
{"material": "amorphous Si₃₆Ge₂₄Te₄₀", "nominal_atomic_percent": {"Ge": 24.0, "Si": 36.0, "Te": 40.0}, "how_its_cells_were_made": "A learned potential (a NEP) cooled 6 melts of about 100 atoms (starting temperature 1200 K) at 0.7 K/ps, under 0.3 GPa, and another, PET-MAD, annealed them. VASP, in r²SCAN+rVV10 without spin, then relaxed each glass's atoms and volume at 0 K. The melts were cooled under a load, which was chosen to bring six trial glasses near their measured densities. So fast a quench leaves more disorder than a real glass has, and the composition may really crystallise or unmix.", "cell": "Number 5 of 6. One cell's values scatter about the glass's.", "atoms_in_the_cell": {"Ge": 24, "Si": 36, "Te": 40}, "structure": {"method": "A learned potential's quench, last relaxed in r²SCAN+rVV10 by our DFT code.", "cubic_cell_side_angstrom": 14.145, "positions_angstrom": {"Ge": [[11.2, 8.84, 11.44], [7.22, 7.81, 10.49], [4.15, 9.91, 4.74], [8.67, 3.97, 4.23], [4.83, 11.76, 6.24], [5.19, 4.26, 11.18], [12.1, 5.0, 0.33], [9.69, 10.24, 7.88], [10.77, 1.06, 2.61], [0.77, 5.37, 2.85], [3.63, 2.0, 0.13], [12.55, 5.28, 12.02], [7.18, 7.7, 13.14], [5.96, 11.25, 1.54], [5.22, 1.28, 6.51], [7.3, 12.88, 9.05], [11.06, 6.57, 10.53], [3.98, 10.83, 9.79], [2.09, 10.61, 3.53], [13.31, 4.25, 8.57], [6.83, 3.99, 0.73], [7.45, 9.25, 8.45], [8.74, 6.02, 9.78], [7.49, 12.66, 11.6]], "Si": [[7.6, 4.02, 10.38], [7.34, 7.89, 1.72], [4.75, 0.91, 10.42], [13.03, 3.27, 10.81], [13.3, 1.61, 5.9], [10.83, 14.03, 8.32], [10.91, 6.77, 6.74], [5.88, 11.09, 8.29], [9.8, 10.47, 0.49], [9.04, 2.99, 11.87], [10.94, 2.19, 10.66], [13.09, 2.69, 0.28], [5.34, 2.11, 12.42], [10.3, 2.18, 8.37], [0.2, 5.77, 5.19], [1.81, 8.24, 0.53], [1.41, 2.38, 5.7], [0.77, 7.93, 5.91], [9.15, 12.56, 7.56], [2.89, 1.02, 7.02], [12.88, 0.95, 3.68], [11.92, 3.24, 6.9], [12.83, 9.36, 13.15], [12.42, 6.57, 8.56], [0.26, 1.81, 2.06], [1.73, 3.16, 3.38], [2.73, 12.84, 6.72], [8.75, 6.0, 7.38], [6.36, 0.88, 8.61], [0.25, 2.39, 12.52], [1.92, 8.18, 12.27], [6.0, 13.54, 5.14], [7.98, 2.61, 8.5], [7.84, 3.97, 6.59], [12.03, 5.17, 5.49], [3.9, 8.77, 11.14]], "Te": [[4.15, 2.82, 2.6], [10.66, 9.07, 5.72], [9.32, 4.74, 13.68], [2.1, 10.75, 0.94], [8.52, 13.23, 5.22], [4.63, 12.76, 11.59], [10.93, 13.77, 10.85], [5.28, 5.68, 13.46], [0.21, 8.17, 8.34], [13.97, 9.62, 4.33], [1.58, 13.05, 4.47], [9.0, 9.97, 12.26], [11.67, 12.9, 3.63], [11.32, 0.89, 0.09], [1.78, 0.05, 0.88], [5.17, 13.5, 2.75], [6.88, 5.63, 2.96], [8.29, 1.79, 2.83], [7.04, 7.6, 6.46], [1.46, 4.53, 7.16], [7.64, 1.03, 12.9], [2.55, 1.74, 9.44], [1.72, 11.59, 8.69], [0.8, 6.16, 11.19], [11.72, 10.54, 9.53], [0.62, 10.29, 11.83], [10.94, 4.86, 3.26], [3.33, 7.94, 6.21], [12.13, 11.38, 0.27], [9.87, 8.37, 1.89], [5.34, 3.91, 6.12], [4.81, 6.97, 9.64], [5.25, 9.59, 13.1], [8.41, 12.36, 1.27], [2.16, 3.91, 13.26], [2.96, 6.91, 2.33], [13.22, 13.81, 7.51], [13.5, 7.61, 0.76], [6.62, 9.69, 3.68], [0.93, 14.1, 12.34]]}}, "density": {"method": "The volume that VASP's r²SCAN+rVV10 gave after the learned potential's quench.", "known_error": "It was about 4% under the measured density in 32 chalcogenide glasses and films.", "g_per_cm3": 4.61}, "thermal_conductivity": {"method": "Calculated by the harmonic theory of Allen and Feldman, in r²SCAN+rVV10 without spin, by our plane-wave PAW DFT code. That relaxed the cell's atoms again at its volume, to 0.003 eV/Å, and found its force constants by perturbation theory, at 300 eV and Γ. They were interpolated to 4×4×4 wavevectors, with the long-ranged forces of the Born charges. A mode's diffusivity sums its couplings to the others by the heat flux, and we gave that sum's delta function a Gaussian's standard deviation of 0.49 meV, which is four spacings of the lower half of the modes. The modes have Bose–Einstein statistics, and the structure is frozen at every temperature. Anharmonicity, the long free paths of sound waves, any electrons' heat and a film's interfaces are left out.", "known_error": "It usually reads low, and it failed its check on changes. For about 35 chalcogenide glasses and films at room temperature, it gave a median of about 0.75 of the measured value, and 0.6 to 1.15 for eight in ten. Most bulk selenides read about 0.7, as did Ge₂Sb₂Te₅, the best-measured film, while one laboratory's films and two Te-rich glasses mostly read high. It followed the changes among bulk Ge–Ga–Se glasses, but among like tellurides it did worse than assuming none. Other temperatures are unchecked, and many such glasses soften or crystallise below 600 K.", "at_300_k_w_per_m_k": 0.175, "along_x_y_and_z_at_300_k_w_per_m_k": [0.169, 0.171, 0.186], "by_temperature_w_per_m_k": {"100 K": 0.153, "150 K": 0.165, "200 K": 0.171, "250 K": 0.174, "300 K": 0.175, "400 K": 0.177, "500 K": 0.178, "600 K": 0.178}}, "dielectric_response": {"method": "Perturbation theory in r²SCAN+rVV10 by our DFT code, on one shifted k-point, with the ions' part from the harmonic modes at Γ. One soft mode can dominate that part in a cell.", "known_error": "These weren't checked against measurements, and defect levels in a quenched cell's gap can inflate them. In 99 chalcogenide cells the electronic constant was a median 6% above that of a method in VASP, and the static one 9%. In this cell, the program warned that the k-points may be too few for this response.", "electronic_dielectric_constant": 16.4, "static_dielectric_constant": 22.0, "mean_born_charges_e": {"Ge": 1.02, "Si": 0.75, "Te": -1.29}}, "run_times": ["r²SCAN+rVV10 relaxation, perturbation theory with a field and Allen–Feldman sums in our DFT code (100 atoms): 713 s on 16 vCPUs (AMD EPYC)."]}